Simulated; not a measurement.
{"material": "amorphous La₀.₉Ti₀.₁O₀.₉₄N₀.₄ on 4H-SiC", "family": "amorphous insulators on GaN and silicon carbide", "design": {"channel": "4H-SiC", "host": "La", "guest": "Ti", "share": 0.1, "nitrogen": 0.3}, "what": "one periodic stack of amorphous La₀.₉Ti₀.₁O₀.₉₄N₀.₄ and 4H-SiC(0001), with two interfaces", "formula": "La35Ti4C120H24N19O44Si120", "method": "Quenched from the melt with the learned potential PET-MAD, and partly relaxed in r²SCAN with the channel's inner planes held. The barriers use this stack's line-up, HSE06 edges for the channel, and dielectric-dependent PBE0 edges for the vibrating glass. The channel is two mirrored halves, whose backs are capped with hydrogen and face each other across a gap.", "check_against_measurements": {"summary": "Barriers for holes were compared with 18 photoemission values from three groups, mostly of simple oxides on GaN. A change of insulator within one group's values was 0.63 eV off, against 1.03 eV for predicting no change, but among the metal oxides alone it was hardly better than predicting no change. Barriers for electrons failed the same check (1.6 eV off, no better than no change), and oxynitrides, the interface's own dipole and the other properties are unchecked.", "properties": {"barrier for holes": {"bar": "missed, with an error in a change of 0.63 eV, where 0.5 was allowed and predicting no change gives 1.03", "least_change_taken_as_resolved": "0.65 eV"}}, "failed": {"barrier for electrons": "an error in a change of 1.63 eV, against a bar of 0.50 and 1.60 for predicting no change"}}, "known_limit": "Against 12 measured cases on GaN and SiC, ten of this method's conduction edges were within about 0.8 eV, as often high as low. MgO's was about 3 eV too low, and that of an oxide of Al and Ti 1.5 eV too high. So a change in the barrier for electrons between insulators was no better than predicting none.", "caveats": ["By our own rule, a cell is partly crystallised if its cations' strongest Bragg peak is over half a perfect crystal's. Glassy ones have 0.15 to 0.4 of it, and some lie between.", "The hybrid's gaps of these glasses can miss those of real films by about 2 eV either way. Silica's is 9.9 eV against a measured 8.9 (Afanas'ev and Stesmans, 2000), and MgO's barriers on GaN are 2.3 eV for holes and 0.1 for electrons, against a measured 1.2 and 2.8 (Supardan and colleagues, 2019)."], "quench_ps": 13.8, "partly_crystallised": false, "strongest_bragg_peak_of_the_cations": 0.297, "barriers_ev": {"electrons": 0.238, "holes": -0.179}, "r2scan_gap_at_one_k_point_ev": 0.64, "largest_force_left_ev_angstrom": 0.136, "structure_from_learned_potential": {"lattice_angstrom": [[9.228, 5.328, 0.0], [-9.228, 5.328, 0.0], [0.0, 0.0, 48.885]], "sites_fractional": [["Si", 0.9934, 0.489, 0.5628], ["Si", 0.1684, 0.8396, 0.5621], ["Si", 0.0054, 0.0106, 0.5609], ["Si", 0.169, 0.335, 0.5571], ["Si", 0.3272, 0.6624, 0.562], ["Si", 0.3369, 0.1725, 0.5608], ["Si", 0.4998, 0.5017, 0.5611], ["Si", 0.6715, 0.8326, 0.5616], ["Si", 0.5082, 0.9996, 0.5645], ["Si", 0.6669, 0.3363, 0.5602], ["Si", 0.8393, 0.6693, 0.5631], ["Si", 0.8352, 0.1675, 0.5555], ["C", 0.1621, 0.6658, 0.5494], ["C", 0.3399, 0.0037, 0.5495], ["C", 0.1708, 0.1691, 0.5465], ["C", 0.3349, 0.5029, 0.5471], ["C", 0.5005, 0.8306, 0.5495], ["C", 0.501, 0.3364, 0.5473], ["C", 0.6696, 0.6665, 0.5485], ["C", 0.8343, 0.9996, 0.5472], ["C", 0.6675, 0.1681, 0.5478], ["C", 0.8348, 0.5006, 0.548], ["C", 0.0028, 0.84, 0.5485], ["C", 0.0026, 0.3329, 0.546], ["Si", 0.1653, 0.6667, 0.5102], ["Si", 0.3348, 0.0004, 0.5102], ["Si", 0.1675, 0.1668, 0.5084], ["Si", 0.3337, 0.5007, 0.5087], ["Si", 0.4995, 0.8326, 0.5102], ["Si", 0.5003, 0.3342, 0.5091], ["Si", 0.6672, 0.6663, 0.5098], ["Si", 0.8332, 0.9992, 0.5086], ["Si", 0.6661, 0.1664, 0.5089], ["Si", 0.8339, 0.5008, 0.5097], ["Si", 0.0005, 0.8343, 0.5098], ["Si", 0.0005, 0.3338, 0.5079], ["C", 0.1667, 0.5, 0.4963], ["C", 0.3333, 0.8333, 0.4963], ["C", 0.1667, 1.0, 0.4963], ["C", 0.3333, 0.3333, 0.4963], ["C", 0.5, 0.6667, 0.4963], ["C", 0.5, 0.1667, 0.4963], ["C", 0.6667, 0.5, 0.4963], ["C", 0.8333, 0.8333, 0.4963], ["C", 0.6667, 1.0, 0.4963], ["C", 0.8333, 0.3333, 0.4963], ["C", 0.0, 0.6667, 0.4963], ["C", 0.0, 0.1667, 0.4963], ["Si", 0.1667, 0.5, 0.4576], ["Si", 0.3333, 0.8333, 0.4576], ["Si", 0.1667, 1.0, 0.4576], ["Si", 0.3333, 0.3333, 0.4576], ["Si", 0.5, 0.6667, 0.4576], ["Si", 0.5, 0.1667, 0.4576], ["Si", 0.6667, 0.5, 0.4576], ["Si", 0.8333, 0.8333, 0.4576], ["Si", 0.6667, 1.0, 0.4576], ["Si", 0.8333, 0.3333, 0.4576], ["Si", 0.0, 0.6667, 0.4576], ["Si", 0.0, 0.1667, 0.4576], ["C", 0.1667, 0.6667, 0.4447], ["C", 0.3333, 0.0, 0.4447], ["C", 0.1667, 0.1667, 0.4447], ["C", 0.3333, 0.5, 0.4447], ["C", 0.5, 0.8333, 0.4447], ["C", 0.5, 0.3333, 0.4447], ["C", 0.6667, 0.6667, 0.4447], ["C", 0.8333, 0.0, 0.4447], ["C", 0.6667, 0.1667, 0.4447], ["C", 0.8333, 0.5, 0.4447], ["C", 0.0, 0.8333, 0.4447], ["C", 0.0, 0.3333, 0.4447], ["Si", 0.1667, 0.6667, 0.4061], ["Si", 0.3333, 0.0, 0.4061], ["Si", 0.1667, 0.1667, 0.4061], ["Si", 0.3333, 0.5, 0.4061], ["Si", 0.5, 0.8333, 0.4061], ["Si", 0.5, 0.3333, 0.4061], ["Si", 0.6667, 0.6667, 0.4061], ["Si", 0.8333, 0.0, 0.4061], ["Si", 0.6667, 0.1667, 0.4061], ["Si", 0.8333, 0.5, 0.4061], ["Si", 0.0, 0.8333, 0.4061], ["Si", 0.0, 0.3333, 0.4061], ["C", 1.0, 0.5, 0.3933], ["C", 0.1667, 0.8333, 0.3933], ["C", 0.0, 0.0, 0.3933], ["C", 0.1667, 0.3333, 0.3933], ["C", 0.3333, 0.6667, 0.3933], ["C", 0.3333, 0.1667, 0.3933], ["C", 0.5, 0.5, 0.3933], ["C", 0.6667, 0.8333, 0.3933], ["C", 0.5, 1.0, 0.3933], ["C", 0.6667, 0.3333, 0.3933], ["C", 0.8333, 0.6667, 0.3933], ["C", 0.8333, 0.1667, 0.3933], ["Si", 1.0, 0.5, 0.3546], ["Si", 0.1667, 0.8333, 0.3546], ["Si", 0.0, 0.0, 0.3546], ["Si", 0.1667, 0.3333, 0.3546], ["Si", 0.3333, 0.6667, 0.3546], ["Si", 0.3333, 0.1667, 0.3546], ["Si", 0.5, 0.5, 0.3546], ["Si", 0.6667, 0.8333, 0.3546], ["Si", 0.5, 1.0, 0.3546], ["Si", 0.6667, 0.3333, 0.3546], ["Si", 0.8333, 0.6667, 0.3546], ["Si", 0.8333, 0.1667, 0.3546], ["C", 0.1667, 0.6667, 0.3417], ["C", 0.3333, 0.0, 0.3417], ["C", 0.1667, 0.1667, 0.3417], ["C", 0.3333, 0.5, 0.3417], ["C", 0.5, 0.8333, 0.3417], ["C", 0.5, 0.3333, 0.3417], ["C", 0.6667, 0.6667, 0.3417], ["C", 0.8333, 0.0, 0.3417], ["C", 0.6667, 0.1667, 0.3417], ["C", 0.8333, 0.5, 0.3417], ["C", 0.0, 0.8333, 0.3417], ["C", 0.0, 0.3333, 0.3417], ["H", 0.1667, 0.6667, 0.3198], ["H", 0.3333, 0.0, 0.3198], ["H", 0.1667, 0.1667, 0.3198], ["H", 0.3333, 0.5, 0.3198], ["H", 0.5, 0.8333, 0.3198], ["H", 0.5, 0.3333, 0.3198], ["H", 0.6667, 0.6667, 0.3198], ["H", 0.8333, 0.0, 0.3198], ["H", 0.6667, 0.1667, 0.3198], ["H", 0.8333, 0.5, 0.3198], ["H", 0.0, 0.8333, 0.3198], ["H", 0.0, 0.3333, 0.3198], ["Si", 0.0032, 0.5044, 0.9976], ["Si", 0.1697, 0.8358, 0.9986], ["Si", 0.0008, 0.0043, 0.9977], ["Si", 0.1626, 0.3336, 0.9987], ["Si", 0.3368, 0.6692, 0.0], ["Si", 0.3344, 0.1716, 0.9995], ["Si", 0.5037, 0.5069, 0.9994], ["Si", 0.6706, 0.8406, 0.9998], ["Si", 0.4999, 0.0025, 0.0042], ["Si", 0.6709, 0.3449, 0.999], ["Si", 0.8364, 0.6722, 0.0007], ["Si", 0.8271, 0.1694, 0.0008], ["C", 0.1692, 0.6698, 0.0122], ["C", 0.3316, 0.0032, 0.013], ["C", 0.1664, 0.1689, 0.012], ["C", 0.3328, 0.5001, 0.0123], ["C", 0.5026, 0.8358, 0.0135], ["C", 0.501, 0.3384, 0.0124], ["C", 0.6691, 0.6723, 0.0129], ["C", 0.8361, 0.0052, 0.0127], ["C", 0.6646, 0.1738, 0.0138], ["C", 0.8381, 0.5062, 0.0129], ["C", 0.0038, 0.8393, 0.0118], ["C", 0.9984, 0.3362, 0.0121], ["Si", 0.1664, 0.6668, 0.0509], ["Si", 0.3329, 0.0004, 0.0517], ["Si", 0.1662, 0.167, 0.0509], ["Si", 0.3328, 0.4993, 0.0511], ["Si", 0.5005, 0.8336, 0.052], ["Si", 0.5002, 0.3344, 0.0511], ["Si", 0.667, 0.6674, 0.0515], ["Si", 0.8344, 0.0008, 0.0512], ["Si", 0.6661, 0.1681, 0.0521], ["Si", 0.8344, 0.5009, 0.0512], ["Si", 0.0009, 0.8346, 0.051], ["Si", 0.0, 0.3343, 0.051], ["C", 0.1667, 0.5, 0.0643], ["C", 0.3333, 0.8333, 0.0643], ["C", 0.1667, 1.0, 0.0643], ["C", 0.3333, 0.3333, 0.0643], ["C", 0.5, 0.6667, 0.0643], ["C", 0.5, 0.1667, 0.0643], ["C", 0.6667, 0.5, 0.0643], ["C", 0.8333, 0.8333, 0.0643], ["C", 0.6667, 1.0, 0.0643], ["C", 0.8333, 0.3333, 0.0643], ["C", 0.0, 0.6667, 0.0643], ["C", 0.0, 0.1667, 0.0643], ["Si", 0.1667, 0.5, 0.103], ["Si", 0.3333, 0.8333, 0.103], ["Si", 0.1667, 1.0, 0.103], ["Si", 0.3333, 0.3333, 0.103], ["Si", 0.5, 0.6667, 0.103], ["Si", 0.5, 0.1667, 0.103], ["Si", 0.6667, 0.5, 0.103], ["Si", 0.8333, 0.8333, 0.103], ["Si", 0.6667, 1.0, 0.103], ["Si", 0.8333, 0.3333, 0.103], ["Si", 0.0, 0.6667, 0.103], ["Si", 0.0, 0.1667, 0.103], ["C", 0.1667, 0.6667, 0.1159], ["C", 0.3333, 0.0, 0.1159], ["C", 0.1667, 0.1667, 0.1159], ["C", 0.3333, 0.5, 0.1159], ["C", 0.5, 0.8333, 0.1159], ["C", 0.5, 0.3333, 0.1159], ["C", 0.6667, 0.6667, 0.1159], ["C", 0.8333, 0.0, 0.1159], ["C", 0.6667, 0.1667, 0.1159], ["C", 0.8333, 0.5, 0.1159], ["C", 0.0, 0.8333, 0.1159], ["C", 0.0, 0.3333, 0.1159], ["Si", 0.1667, 0.6667, 0.1545], ["Si", 0.3333, 0.0, 0.1545], ["Si", 0.1667, 0.1667, 0.1545], ["Si", 0.3333, 0.5, 0.1545], ["Si", 0.5, 0.8333, 0.1545], ["Si", 0.5, 0.3333, 0.1545], ["Si", 0.6667, 0.6667, 0.1545], ["Si", 0.8333, 0.0, 0.1545], ["Si", 0.6667, 0.1667, 0.1545], ["Si", 0.8333, 0.5, 0.1545], ["Si", 0.0, 0.8333, 0.1545], ["Si", 0.0, 0.3333, 0.1545], ["C", 1.0, 0.5, 0.1673], ["C", 0.1667, 0.8333, 0.1673], ["C", 0.0, 0.0, 0.1673], ["C", 0.1667, 0.3333, 0.1673], ["C", 0.3333, 0.6667, 0.1673], ["C", 0.3333, 0.1667, 0.1673], ["C", 0.5, 0.5, 0.1673], ["C", 0.6667, 0.8333, 0.1673], ["C", 0.5, 1.0, 0.1673], ["C", 0.6667, 0.3333, 0.1673], ["C", 0.8333, 0.6667, 0.1673], ["C", 0.8333, 0.1667, 0.1673], ["Si", 1.0, 0.5, 0.206], ["Si", 0.1667, 0.8333, 0.206], ["Si", 0.0, 0.0, 0.206], ["Si", 0.1667, 0.3333, 0.206], ["Si", 0.3333, 0.6667, 0.206], ["Si", 0.3333, 0.1667, 0.206], ["Si", 0.5, 0.5, 0.206], ["Si", 0.6667, 0.8333, 0.206], ["Si", 0.5, 1.0, 0.206], ["Si", 0.6667, 0.3333, 0.206], ["Si", 0.8333, 0.6667, 0.206], ["Si", 0.8333, 0.1667, 0.206], ["C", 0.1667, 0.6667, 0.2189], ["C", 0.3333, 0.0, 0.2189], ["C", 0.1667, 0.1667, 0.2189], ["C", 0.3333, 0.5, 0.2189], ["C", 0.5, 0.8333, 0.2189], ["C", 0.5, 0.3333, 0.2189], ["C", 0.6667, 0.6667, 0.2189], ["C", 0.8333, 0.0, 0.2189], ["C", 0.6667, 0.1667, 0.2189], ["C", 0.8333, 0.5, 0.2189], ["C", 0.0, 0.8333, 0.2189], ["C", 0.0, 0.3333, 0.2189], ["H", 0.1667, 0.6667, 0.2408], ["H", 0.3333, 0.0, 0.2408], ["H", 0.1667, 0.1667, 0.2408], ["H", 0.3333, 0.5, 0.2408], ["H", 0.5, 0.8333, 0.2408], ["H", 0.5, 0.3333, 0.2408], ["H", 0.6667, 0.6667, 0.2408], ["H", 0.8333, 0.0, 0.2408], ["H", 0.6667, 0.1667, 0.2408], ["H", 0.8333, 0.5, 0.2408], ["H", 0.0, 0.8333, 0.2408], ["H", 0.0, 0.3333, 0.2408], ["La", 0.7815, 0.2268, 0.6186], ["N", 0.6927, 0.3377, 0.8311], ["O", 0.6557, 0.3264, 0.5931], ["O", 0.1722, 0.8543, 0.5956], ["La", 0.6882, 0.7101, 0.9351], ["N", 0.4334, 0.4565, 0.7153], ["O", 0.484, 0.4953, 0.5942], ["La", 0.232, 0.5184, 0.8665], ["O", 0.9964, 0.5446, 0.8651], ["O", 0.6946, 0.8405, 0.5947], ["O", 0.4751, 0.5735, 0.7812], ["O", 0.7682, 0.9104, 0.9065], ["La", 0.9387, 0.2798, 0.7482], ["N", 0.4099, 0.1705, 0.7278], ["La", 0.5837, 0.9401, 0.8844], ["N", 0.8118, 0.1343, 0.8611], ["La", 0.04, 0.9191, 0.8031], ["O", 0.8766, 0.6025, 0.654], ["O", 0.8507, 0.7366, 0.8554], ["N", 0.7277, 0.2004, 0.7191], ["La", 0.2307, 0.6867, 0.9333], ["N", 0.0067, 0.516, 0.9624], ["O", 0.9244, 0.331, 0.7934], ["La", 0.333, 0.2257, 0.8689], ["O", 0.346, 0.5654, 0.9086], ["N", 0.1221, 0.1703, 0.9032], ["La", 0.9496, 0.0136, 0.8698], ["N", 0.8461, 0.5827, 0.911], ["O", 0.7105, 0.8467, 0.6541], ["La", 0.3886, 0.7814, 0.8064], ["O", 0.6762, 0.8478, 0.9666], ["La", 0.8575, 0.4163, 0.688], ["O", 0.3474, 0.7697, 0.8619], ["La", 0.6414, 0.6246, 0.822], ["O", 0.5521, 0.0686, 0.7927], ["N", 0.0444, 0.5063, 0.7266], ["La", 0.6616, 0.4887, 0.6253], ["O", 0.3138, 0.8163, 0.6435], ["La", 0.7774, 0.8445, 0.7505], ["O", 0.2082, 0.5426, 0.8193], ["La", 0.7695, 0.0476, 0.6892], ["O", 0.4115, 0.9155, 0.9174], ["La", 0.895, 0.8688, 0.6244], ["Ti", 0.5221, 0.1936, 0.8166], ["La", 0.7756, 0.1019, 0.8138], ["O", 0.1674, 0.8044, 0.8239], ["O", 0.8873, 0.0075, 0.7874], ["La", 0.327, 0.588, 0.7379], ["O", 0.3521, 0.6744, 0.9672], ["O", 0.3274, 0.7822, 0.7618], ["La", 0.0745, 0.6447, 0.6239], ["O", 0.838, 0.6746, 0.9667], ["O", 0.1856, 0.3236, 0.7583], ["La", 0.4365, 0.2762, 0.6827], ["O", 0.794, 0.1596, 0.9684], ["O", 0.2475, 0.1565, 0.6513], ["N", 0.7669, 0.6297, 0.7267], ["N", 0.6805, 0.3612, 0.9642], ["La", 0.1778, 0.1393, 0.7327], ["La", 0.3659, 0.0372, 0.6259], ["La", 0.9172, 0.1439, 0.934], ["O", 0.3298, 0.1879, 0.594], ["Ti", 0.845, 0.5159, 0.9488], ["O", 0.4358, 0.2826, 0.7982], ["O", 0.414, 0.2156, 0.9121], ["O", 0.9303, 0.0584, 0.7226], ["O", 0.0812, 0.9292, 0.7567], ["La", 0.6195, 0.6554, 0.6908], ["O", 0.5132, 0.52, 0.966], ["La", 0.9507, 0.5299, 0.8152], ["La", 0.5431, 0.1265, 0.9449], ["N", 0.1233, 0.8679, 0.885], ["O", 0.012, 0.0474, 0.5935], ["La", 0.4958, 0.7841, 0.6249], ["N", 0.5331, 0.0036, 0.5991], ["Ti", 0.2581, 0.8797, 0.857], ["O", 0.4573, 0.4711, 0.6509], ["O", 0.1324, 0.1363, 0.8357], ["La", 0.9914, 0.6807, 0.7455], ["La", 0.2568, 0.3597, 0.8035], ["O", 0.1848, 0.8451, 0.9651], ["O", 0.3104, 0.6404, 0.595], ["La", 0.334, 0.3709, 0.9351], ["La", 0.1747, 0.9999, 0.9307], ["N", 0.8589, 0.6715, 0.7911], ["O", 0.3356, 0.1683, 0.966], ["N", 0.5862, 0.8187, 0.7197], ["Ti", 0.9504, 0.6851, 0.8799], ["O", 0.1499, 0.3225, 0.9652], ["N", 0.9731, 0.4412, 0.5964], ["N", 0.8936, 0.2618, 0.6604], ["La", 0.7688, 0.3222, 0.8767], ["La", 0.2622, 0.3293, 0.6215], ["O", 0.6018, 0.2662, 0.6513], ["O", 0.3975, 0.4541, 0.848], ["O", 0.0003, 0.0065, 0.9638], ["O", 0.7106, 0.1614, 0.9125], ["La", 0.5589, 0.4253, 0.7515], ["La", 0.5052, 0.0277, 0.7418], ["N", 0.412, 0.066, 0.8482], ["O", 0.6136, 0.8275, 0.8263], ["N", 0.8519, 0.6751, 0.5975]]}, "structure_after_r2scan": {"lattice_angstrom": [[9.228, 5.328, 0.0], [-9.228, 5.328, 0.0], [0.0, 0.0, 48.885]], "sites_fractional": [["Si", 0.9947, 0.4857, 0.5626], ["Si", 0.1663, 0.8369, 0.5624], ["Si", 0.0029, 0.0106, 0.5609], ["Si", 0.1679, 0.3344, 0.5519], ["Si", 0.3254, 0.6623, 0.5615], ["Si", 0.3386, 0.1695, 0.5608], ["Si", 0.5005, 0.5007, 0.5617], ["Si", 0.6705, 0.8322, 0.5615], ["Si", 0.505, 0.9955, 0.5644], ["Si", 0.6668, 0.336, 0.5607], ["Si", 0.8379, 0.6667, 0.5644], ["Si", 0.8333, 0.167, 0.5529], ["C", 0.1608, 0.6644, 0.5491], ["C", 0.3377, 0.0006, 0.5493], ["C", 0.1711, 0.1684, 0.5468], ["C", 0.3344, 0.5018, 0.5472], ["C", 0.4995, 0.8287, 0.5492], ["C", 0.5012, 0.3354, 0.5476], ["C", 0.6693, 0.6658, 0.5489], ["C", 0.833, 0.9996, 0.5469], ["C", 0.6653, 0.1665, 0.548], ["C", 0.8353, 0.4995, 0.5486], ["C", 0.0008, 0.8392, 0.5493], ["C", 0.001, 0.331, 0.5448], ["Si", 0.1648, 0.6669, 0.5102], ["Si", 0.3347, 0.9996, 0.5103], ["Si", 0.1678, 0.1661, 0.508], ["Si", 0.3345, 0.501, 0.5083], ["Si", 0.499, 0.8322, 0.5102], ["Si", 0.501, 0.3343, 0.5094], ["Si", 0.6674, 0.6658, 0.5102], ["Si", 0.8325, 0.9986, 0.5082], ["Si", 0.6654, 0.1661, 0.5088], ["Si", 0.8341, 0.5013, 0.5101], ["Si", 0.9997, 0.8338, 0.5103], ["Si", 1.0, 0.3337, 0.5067], ["C", 0.1667, 0.5, 0.4963], ["C", 0.3333, 0.8333, 0.4963], ["C", 0.1667, 1.0, 0.4963], ["C", 0.3333, 0.3333, 0.4963], ["C", 0.5, 0.6667, 0.4963], ["C", 0.5, 0.1667, 0.4963], ["C", 0.6667, 0.5, 0.4963], ["C", 0.8333, 0.8333, 0.4963], ["C", 0.6667, 1.0, 0.4963], ["C", 0.8333, 0.3333, 0.4963], ["C", 0.0, 0.6667, 0.4963], ["C", 0.0, 0.1667, 0.4963], ["Si", 0.1667, 0.5, 0.4576], ["Si", 0.3333, 0.8333, 0.4576], ["Si", 0.1667, 1.0, 0.4576], ["Si", 0.3333, 0.3333, 0.4576], ["Si", 0.5, 0.6667, 0.4576], ["Si", 0.5, 0.1667, 0.4576], ["Si", 0.6667, 0.5, 0.4576], ["Si", 0.8333, 0.8333, 0.4576], ["Si", 0.6667, 1.0, 0.4576], ["Si", 0.8333, 0.3333, 0.4576], ["Si", 0.0, 0.6667, 0.4576], ["Si", 0.0, 0.1667, 0.4576], ["C", 0.1667, 0.6667, 0.4447], ["C", 0.3333, 0.0, 0.4447], ["C", 0.1667, 0.1667, 0.4447], ["C", 0.3333, 0.5, 0.4447], ["C", 0.5, 0.8333, 0.4447], ["C", 0.5, 0.3333, 0.4447], ["C", 0.6667, 0.6667, 0.4447], ["C", 0.8333, 0.0, 0.4447], ["C", 0.6667, 0.1667, 0.4447], ["C", 0.8333, 0.5, 0.4447], ["C", 0.0, 0.8333, 0.4447], ["C", 0.0, 0.3333, 0.4447], ["Si", 0.1667, 0.6667, 0.4061], ["Si", 0.3333, 0.0, 0.4061], ["Si", 0.1667, 0.1667, 0.4061], ["Si", 0.3333, 0.5, 0.4061], ["Si", 0.5, 0.8333, 0.4061], ["Si", 0.5, 0.3333, 0.4061], ["Si", 0.6667, 0.6667, 0.4061], ["Si", 0.8333, 0.0, 0.4061], ["Si", 0.6667, 0.1667, 0.4061], ["Si", 0.8333, 0.5, 0.4061], ["Si", 0.0, 0.8333, 0.4061], ["Si", 0.0, 0.3333, 0.4061], ["C", 1.0, 0.5, 0.3933], ["C", 0.1667, 0.8333, 0.3933], ["C", 0.0, 0.0, 0.3933], ["C", 0.1667, 0.3333, 0.3933], ["C", 0.3333, 0.6667, 0.3933], ["C", 0.3333, 0.1667, 0.3933], ["C", 0.5, 0.5, 0.3933], ["C", 0.6667, 0.8333, 0.3933], ["C", 0.5, 1.0, 0.3933], ["C", 0.6667, 0.3333, 0.3933], ["C", 0.8333, 0.6667, 0.3933], ["C", 0.8333, 0.1667, 0.3933], ["Si", 1.0, 0.5, 0.3546], ["Si", 0.1667, 0.8333, 0.3546], ["Si", 0.0, 0.0, 0.3546], ["Si", 0.1667, 0.3333, 0.3546], ["Si", 0.3333, 0.6667, 0.3546], ["Si", 0.3333, 0.1667, 0.3546], ["Si", 0.5, 0.5, 0.3546], ["Si", 0.6667, 0.8333, 0.3546], ["Si", 0.5, 1.0, 0.3546], ["Si", 0.6667, 0.3333, 0.3546], ["Si", 0.8333, 0.6667, 0.3546], ["Si", 0.8333, 0.1667, 0.3546], ["C", 0.1667, 0.6667, 0.3417], ["C", 0.3333, 0.0, 0.3417], ["C", 0.1667, 0.1667, 0.3417], ["C", 0.3333, 0.5, 0.3417], ["C", 0.5, 0.8333, 0.3417], ["C", 0.5, 0.3333, 0.3417], ["C", 0.6667, 0.6667, 0.3417], ["C", 0.8333, 0.0, 0.3417], ["C", 0.6667, 0.1667, 0.3417], ["C", 0.8333, 0.5, 0.3417], ["C", 0.0, 0.8333, 0.3417], ["C", 0.0, 0.3333, 0.3417], ["H", 0.1667, 0.6667, 0.3198], ["H", 0.3333, 0.0, 0.3198], ["H", 0.1667, 0.1667, 0.3198], ["H", 0.3333, 0.5, 0.3198], ["H", 0.5, 0.8333, 0.3198], ["H", 0.5, 0.3333, 0.3198], ["H", 0.6667, 0.6667, 0.3198], ["H", 0.8333, 0.0, 0.3198], ["H", 0.6667, 0.1667, 0.3198], ["H", 0.8333, 0.5, 0.3198], ["H", 0.0, 0.8333, 0.3198], ["H", 0.0, 0.3333, 0.3198], ["Si", 0.0003, 0.5006, 0.9979], ["Si", 0.1671, 0.829, 0.9989], ["Si", 0.0019, 0.9993, 0.9983], ["Si", 0.1602, 0.3303, 0.9991], ["Si", 0.3346, 0.665, 0.0007], ["Si", 0.3318, 0.1676, 0.9997], ["Si", 0.4962, 0.4987, 0.9998], ["Si", 0.6718, 0.837, 0.9988], ["Si", 0.499, 0.9985, 0.0093], ["Si", 0.666, 0.3396, 0.9989], ["Si", 0.8324, 0.6675, 0.0003], ["Si", 0.8282, 0.1664, 0.0005], ["C", 0.1675, 0.6655, 0.0126], ["C", 0.3309, 0.999, 0.0129], ["C", 0.1655, 0.1658, 0.0124], ["C", 0.3297, 0.4968, 0.0129], ["C", 0.5031, 0.8331, 0.0132], ["C", 0.4981, 0.3334, 0.0127], ["C", 0.6649, 0.6674, 0.0123], ["C", 0.8356, 0.0017, 0.0123], ["C", 0.6635, 0.1694, 0.0136], ["C", 0.8342, 0.5018, 0.0128], ["C", 0.0016, 0.8333, 0.012], ["C", 0.9962, 0.333, 0.0124], ["Si", 0.1655, 0.6653, 0.0511], ["Si", 0.332, 0.9999, 0.0523], ["Si", 0.1663, 0.1669, 0.0509], ["Si", 0.3318, 0.4984, 0.0512], ["Si", 0.5009, 0.8325, 0.0524], ["Si", 0.4996, 0.3339, 0.0511], ["Si", 0.6666, 0.6668, 0.0511], ["Si", 0.8348, 0.0002, 0.051], ["Si", 0.6667, 0.1682, 0.0525], ["Si", 0.8335, 0.5004, 0.0511], ["Si", 0.0001, 0.8329, 0.0509], ["Si", 0.9999, 0.3336, 0.0509], ["C", 0.1667, 0.5, 0.0643], ["C", 0.3333, 0.8333, 0.0643], ["C", 0.1667, 1.0, 0.0643], ["C", 0.3333, 0.3333, 0.0643], ["C", 0.5, 0.6667, 0.0643], ["C", 0.5, 0.1667, 0.0643], ["C", 0.6667, 0.5, 0.0643], ["C", 0.8333, 0.8333, 0.0643], ["C", 0.6667, 1.0, 0.0643], ["C", 0.8333, 0.3333, 0.0643], ["C", 0.0, 0.6667, 0.0643], ["C", 0.0, 0.1667, 0.0643], ["Si", 0.1667, 0.5, 0.103], ["Si", 0.3333, 0.8333, 0.103], ["Si", 0.1667, 1.0, 0.103], ["Si", 0.3333, 0.3333, 0.103], ["Si", 0.5, 0.6667, 0.103], ["Si", 0.5, 0.1667, 0.103], ["Si", 0.6667, 0.5, 0.103], ["Si", 0.8333, 0.8333, 0.103], ["Si", 0.6667, 1.0, 0.103], ["Si", 0.8333, 0.3333, 0.103], ["Si", 0.0, 0.6667, 0.103], ["Si", 0.0, 0.1667, 0.103], ["C", 0.1667, 0.6667, 0.1159], ["C", 0.3333, 0.0, 0.1159], ["C", 0.1667, 0.1667, 0.1159], ["C", 0.3333, 0.5, 0.1159], ["C", 0.5, 0.8333, 0.1159], ["C", 0.5, 0.3333, 0.1159], ["C", 0.6667, 0.6667, 0.1159], ["C", 0.8333, 0.0, 0.1159], ["C", 0.6667, 0.1667, 0.1159], ["C", 0.8333, 0.5, 0.1159], ["C", 0.0, 0.8333, 0.1159], ["C", 0.0, 0.3333, 0.1159], ["Si", 0.1667, 0.6667, 0.1545], ["Si", 0.3333, 0.0, 0.1545], ["Si", 0.1667, 0.1667, 0.1545], ["Si", 0.3333, 0.5, 0.1545], ["Si", 0.5, 0.8333, 0.1545], ["Si", 0.5, 0.3333, 0.1545], ["Si", 0.6667, 0.6667, 0.1545], ["Si", 0.8333, 0.0, 0.1545], ["Si", 0.6667, 0.1667, 0.1545], ["Si", 0.8333, 0.5, 0.1545], ["Si", 0.0, 0.8333, 0.1545], ["Si", 0.0, 0.3333, 0.1545], ["C", 1.0, 0.5, 0.1673], ["C", 0.1667, 0.8333, 0.1673], ["C", 0.0, 0.0, 0.1673], ["C", 0.1667, 0.3333, 0.1673], ["C", 0.3333, 0.6667, 0.1673], ["C", 0.3333, 0.1667, 0.1673], ["C", 0.5, 0.5, 0.1673], ["C", 0.6667, 0.8333, 0.1673], ["C", 0.5, 1.0, 0.1673], ["C", 0.6667, 0.3333, 0.1673], ["C", 0.8333, 0.6667, 0.1673], ["C", 0.8333, 0.1667, 0.1673], ["Si", 1.0, 0.5, 0.206], ["Si", 0.1667, 0.8333, 0.206], ["Si", 0.0, 0.0, 0.206], ["Si", 0.1667, 0.3333, 0.206], ["Si", 0.3333, 0.6667, 0.206], ["Si", 0.3333, 0.1667, 0.206], ["Si", 0.5, 0.5, 0.206], ["Si", 0.6667, 0.8333, 0.206], ["Si", 0.5, 1.0, 0.206], ["Si", 0.6667, 0.3333, 0.206], ["Si", 0.8333, 0.6667, 0.206], ["Si", 0.8333, 0.1667, 0.206], ["C", 0.1667, 0.6667, 0.2189], ["C", 0.3333, 0.0, 0.2189], ["C", 0.1667, 0.1667, 0.2189], ["C", 0.3333, 0.5, 0.2189], ["C", 0.5, 0.8333, 0.2189], ["C", 0.5, 0.3333, 0.2189], ["C", 0.6667, 0.6667, 0.2189], ["C", 0.8333, 0.0, 0.2189], ["C", 0.6667, 0.1667, 0.2189], ["C", 0.8333, 0.5, 0.2189], ["C", 0.0, 0.8333, 0.2189], ["C", 0.0, 0.3333, 0.2189], ["H", 0.1667, 0.6667, 0.2408], ["H", 0.3333, 0.0, 0.2408], ["H", 0.1667, 0.1667, 0.2408], ["H", 0.3333, 0.5, 0.2408], ["H", 0.5, 0.8333, 0.2408], ["H", 0.5, 0.3333, 0.2408], ["H", 0.6667, 0.6667, 0.2408], ["H", 0.8333, 0.0, 0.2408], ["H", 0.6667, 0.1667, 0.2408], ["H", 0.8333, 0.5, 0.2408], ["H", 0.0, 0.8333, 0.2408], ["H", 0.0, 0.3333, 0.2408], ["La", 0.7739, 0.2024, 0.6169], ["N", 0.6709, 0.2824, 0.8295], ["O", 0.6576, 0.3237, 0.5937], ["O", 0.1673, 0.8458, 0.5958], ["La", 0.6486, 0.6657, 0.9346], ["N", 0.3887, 0.3989, 0.7142], ["O", 0.4811, 0.4955, 0.5946], ["La", 0.2184, 0.4802, 0.8682], ["O", 0.9672, 0.4963, 0.8663], ["O", 0.6985, 0.8491, 0.5944], ["O", 0.441, 0.5288, 0.7822], ["O", 0.7379, 0.8638, 0.9065], ["La", 0.9043, 0.2115, 0.7488], ["N", 0.3723, 0.1138, 0.7263], ["La", 0.5526, 0.8969, 0.8858], ["N", 0.7748, 0.0774, 0.8608], ["La", 0.9959, 0.8479, 0.8044], ["O", 0.8676, 0.5289, 0.6525], ["O", 0.8231, 0.6852, 0.8542], ["N", 0.6968, 0.1277, 0.7198], ["La", 0.2229, 0.6573, 0.9346], ["N", 0.0023, 0.5147, 0.9629], ["O", 0.9247, 0.2723, 0.7959], ["La", 0.3039, 0.175, 0.8677], ["O", 0.3564, 0.5465, 0.9102], ["N", 0.0956, 0.1262, 0.9038], ["La", 0.9187, 0.9637, 0.8698], ["N", 0.8237, 0.5612, 0.9121], ["O", 0.6919, 0.781, 0.6521], ["La", 0.3668, 0.7195, 0.8046], ["O", 0.6808, 0.8441, 0.9654], ["La", 0.8115, 0.3444, 0.6877], ["O", 0.3259, 0.7266, 0.8631], ["La", 0.604, 0.5549, 0.821], ["O", 0.5239, 0.0148, 0.792], ["N", 0.0013, 0.4368, 0.7275], ["La", 0.6479, 0.4704, 0.6271], ["O", 0.311, 0.7972, 0.6438], ["La", 0.7219, 0.7757, 0.752], ["O", 0.1815, 0.4929, 0.8219], ["La", 0.7374, 0.9785, 0.6897], ["O", 0.38, 0.889, 0.9189], ["La", 0.8955, 0.8704, 0.6241], ["Ti", 0.4948, 0.14, 0.8159], ["La", 0.7457, 0.0428, 0.8135], ["O", 0.1453, 0.7531, 0.8233], ["O", 0.8651, 0.9569, 0.7856], ["La", 0.2737, 0.5234, 0.7359], ["O", 0.3589, 0.6769, 0.9682], ["O", 0.3011, 0.7223, 0.7608], ["La", 0.0676, 0.6282, 0.6236], ["O", 0.8264, 0.6631, 0.9665], ["O", 0.1593, 0.2668, 0.7584], ["La", 0.3794, 0.2226, 0.6825], ["O", 0.7931, 0.1583, 0.9683], ["O", 0.195, 0.1068, 0.6477], ["N", 0.7144, 0.5674, 0.7275], ["N", 0.6708, 0.3475, 0.9641], ["La", 0.1355, 0.0631, 0.736], ["La", 0.3596, 0.0198, 0.6261], ["La", 0.8801, 0.0793, 0.9357], ["O", 0.3297, 0.1789, 0.5938], ["Ti", 0.8348, 0.5042, 0.9493], ["O", 0.404, 0.2329, 0.8009], ["O", 0.3989, 0.1822, 0.9119], ["O", 0.8934, 0.9846, 0.7228], ["O", 0.0603, 0.8567, 0.7596], ["La", 0.5774, 0.5962, 0.6908], ["O", 0.4899, 0.495, 0.9664], ["La", 0.9297, 0.4721, 0.8153], ["La", 0.5258, 0.1097, 0.9445], ["N", 0.0994, 0.8264, 0.8831], ["O", 0.0088, 0.0583, 0.593], ["La", 0.4895, 0.7631, 0.6238], ["N", 0.5283, 0.9953, 0.5988], ["Ti", 0.2355, 0.8333, 0.8557], ["O", 0.418, 0.4238, 0.6504], ["O", 0.0978, 0.0857, 0.8361], ["La", 0.9401, 0.6125, 0.7451], ["La", 0.2005, 0.2965, 0.8045], ["O", 0.1869, 0.836, 0.9659], ["O", 0.305, 0.6363, 0.5943], ["La", 0.309, 0.3286, 0.935], ["La", 0.1587, 0.9605, 0.9289], ["N", 0.8264, 0.6048, 0.7911], ["O", 0.3304, 0.1555, 0.9664], ["N", 0.5514, 0.761, 0.7182], ["Ti", 0.9252, 0.6415, 0.8793], ["O", 0.1473, 0.3202, 0.9658], ["N", 0.9827, 0.4235, 0.5953], ["N", 0.8435, 0.1873, 0.6587], ["La", 0.74, 0.2681, 0.875], ["La", 0.2362, 0.2958, 0.6207], ["O", 0.5679, 0.2415, 0.6528], ["O", 0.3663, 0.4022, 0.8491], ["O", 0.0046, 0.9956, 0.9647], ["O", 0.6816, 0.1173, 0.9129], ["La", 0.5035, 0.3628, 0.7507], ["La", 0.4663, 0.9669, 0.74], ["N", 0.3927, 0.0205, 0.8486], ["O", 0.5928, 0.7696, 0.8236], ["N", 0.8484, 0.6682, 0.5991]]}, "definitions": "The barrier for holes is the channel's valence edge less the insulator's, and that for electrons is the insulator's conduction edge less the channel's. By our own rule, the glass's valence edge passes over one filled level for every 20 anions, which in oxides usually puts it 0.2 to 0.7 eV under the highest, and with nitrogen can put it further. Its conduction edge passes over up to as many empty levels that are spread over fewer than ten atoms.", "run_times": ["r²SCAN and HSE06 on the channel's crystal (8 atoms): 8 s on 16 vCPUs (Intel Xeon).", "melt, quench and vibrations of the glass with PET-MAD, 6 runs (94 atoms): 1,612 to 3,004 s each on 4 vCPUs (AMD EPYC).", "r²SCAN relaxation of the glass in the DFT code, 6 runs (94 atoms): 431 to 1,083 s each on 16 vCPUs (Intel Xeon).", "levels of the glass in the DFT code, once with HSE06 and twice with dielectric-dependent PBE0, 6 runs (94 atoms): 451 to 724 s each on 16 vCPUs (Intel Xeon).", "melt and quench of the insulator on the channel with PET-MAD, 10 runs (270 atoms): 1,192 to 2,024 s each on 16 vCPUs (AMD EPYC).", "r²SCAN relaxation of the stack in the DFT code, 10 runs (366 atoms): 416 to 1,172 s each on 16 vCPUs (Intel Xeon)."]}